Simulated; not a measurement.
{"formula": "Ba2CaIn2As4", "space_group": "C2/m", "property": "refractive index and optical absorption", "method": {"name": "r²SCAN+rVV10 by independent particles, moved to HSE06's gap, without excitons, local fields, phonons or spin–orbit coupling", "program": "dft", "known_error": "In our tests on 54 crystals with direct gaps over 1.2 eV, it missed the refractive index measured below the gap by 3% on average, while Abbe numbers were about a quarter too high, and absorption near the edge was often only half the measured."}, "notes": ["Coordinates of k are in the reciprocal axes of the conventional cell."], "caution": "Some of these results are doubtful; see the notes after them.", "structure": {"cell": {"a": 16.334, "b": 4.285, "c": 7.789, "beta": 108.65}, "sites": [["Ba", "4i", 0.1224, 0, 0.5502], ["Ca", "2a", 0, 0, 0], ["In", "4i", 0.3339, 0, 0.0109], ["As", "4i", 0.2136, 0, 0.2073], ["As", "4i", 0.4827, 0, 0.2579]], "relaxed_in": "r²SCAN+rVV10", "starting_structure": "a calculated one from the Alexandria database"}, "values": {"refractive_index_at_long_wavelengths": 3.26, "electronic_permittivity": 10.6, "refractive_index_at_589_nm": 3.74, "refractive_index_at_589_nm_by_polarisation": {"at 10° from c": 3.59, "along b": 3.6, "at 29° from a": 4.03}, "birefringence_at_long_wavelengths": 0.166, "birefringence_at_589_nm": 0.435, "abbe_number": null, "onset_of_direct_absorption_at_1_per_μm_eV": 1.06, "onset_above_band_gap_eV": 0.29, "onset_of_direct_absorption_at_10_per_μm_eV": 1.91, "direct_absorption_at_589_nm_per_μm": 14, "efficiency_of_an_ideal_solar_cell_0.5_μm_thick_by_direct_absorption_percent": 19.5}, "ground_state": {"method": "r²SCAN+rVV10", "program": "dft", "energy_above_hull_meV_per_atom": 8, "magnetic_order": "none"}, "notes_on_the_results": {"notes": ["Every transition is moved up by 0.29 eV, which makes the least direct gap 0.90 eV, as in HSE06. The band gap in HSE06 is 0.77 eV, and without phonons nothing is absorbed between the two.", "The transition across r²SCAN+rVV10's least direct gap, at the zone-boundary point k = (1, 0, 0), is weak: its Kane energy 2|p|²/m is 0.16 eV, as a mean over polarisations. The first transition at that point whose mean Kane energy is 1 eV or more lies 1.75 eV higher.", "Some polarisation reaches 1 per μm at 1.01 eV, and at 1.61 eV all of them do, a spread of 0.60 eV. The first polarisation lies along b and the last nearly perpendicular to the bc plane, 90° apart. In between, the strongest absorption falls back to 1.9 per μm, at 1.30 eV.", "Up to 8 eV, the mean ε₂, smoothed, has a peak of 16 at 4.1 eV.", "Light of 589 nm lies above the direct gap, so the index there is the real part of a complex one, which we haven't tested and which can change fast with the wavelength. The mean index rises by 0.1137 from 656 to 486 nm, for an Abbe number of 24.1, which doesn't count, since the crystal absorbs at or near those wavelengths.", "Sunlight (AM1.5G) offers 56.6 mA/cm² above the band gap of 0.77 eV, of which a film 500 nm thick on a mirror, with no reflection at its front, absorbs 44.2 by direct transitions. With only the radiative loss of a perfect absorber with that gap, a film's efficiency would be 19.5%.", "The onsets share the error of HSE06's gap. In our tests on 27 semiconductors to which it gave under 1 eV, HSE06 missed the measured gap by 0.2 eV on average.", "The remaining notes are on the crystal's structure and ground state.", "In r²SCAN+rVV10, a gap as narrow as this crystal's is often half the real one, or less."]}, "run_times": {"this_property": ["HSE06 single point with band energies (9 atoms, 80 k-points, bands at 6 k-points): 45 s on 16 vCPUs (AMD EPYC).", "r²SCAN+rVV10 single point with independent-particle optics, 2 runs (9 atoms, 128 k-points): 38 s (1 k-point for the optics, 30 empty bands) and 25 min (62 empty bands) on 4 vCPUs (AMD EPYC).", "Together these used 1.9 vCPU-hours."]}}